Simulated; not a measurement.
{"formula": "GaSnAsO6", "space_group": "P-31c", "property": "relaxed structure and formation energy", "method": {"name": "r²SCAN", "program": "dft", "known_error": "On oxides and halides in our tests, it missed measured formation enthalpies by 0.07 eV per atom and volumes by 1% on average. Its competing phases and elements may have used one too. Put on one zero, their energies agreed within 0.13 meV per atom in nine of ten, but about one magnetic run in fifty ended in another state."}, "notes": ["A learned potential took the relaxation's first steps, and DFT finished it. No distortion of lower symmetry was looked for, except any that an order of spins or orbitals brings, so the crystal may be unstable against one.", "The values with spin–orbit coupling rest on a further run, with no atom moved. All the others leave it out.", "The hull is built from a list of measured and predicted phases of these elements, in the same method. Most of those were relaxed by a learned potential and then loosely by DFT, which in a few left the potential's cell as it was.", "Our list of phases has no other structure of this formula, so none was compared.", "The gap of an oxide of Zn, Cd, In or tetravalent Sn in r²SCAN is often half the real one."], "values": {"formation_energy_eV_per_atom": -1.691, "energy_above_hull_meV_per_atom": 31, "cohesive_energy_eV_per_atom": 4.58, "band_gap_eV": 1.98, "gap_is_direct": false, "least_direct_gap_eV": 2.06, "density_g_per_cm3": 6.51, "volume_Å3_per_atom": 10.18, "magnetic_order": "none", "formation_energy_with_spin_orbit_eV_per_atom": -1.688, "band_gap_with_spin_orbit_eV": 1.99, "least_direct_gap_with_spin_orbit_eV": 2.06, "dimensions_of_bonding": 3, "is_polar": false, "nearest_neighbours_Å": {"As–O": 1.83, "Ga–O": 1.95, "Sn–O": 2.09}, "neighbours": {"Ga": "6 O at 1.95 Å [GaO₆ octahedron, angles 80 to 95°]", "Sn": "6 O at 2.09 Å [SnO₆ octahedron]", "As": "6 O at 1.83 Å [AsO₆ octahedron]", "O": "1 As at 1.83 Å, 1 Ga at 1.95 Å and 1 Sn at 2.09 Å"}, "shortest_distances_of_other_pairs_Å": {"Ga–Sn": 3.59}, "lowest_mixture_of_other_formulas": [{"formula": "GaAsO4", "space_group": "P3_121", "share_of_atoms": 0.667, "formation_energy_eV_per_atom": -1.65, "structure_is_from": "the Materials Project"}, {"formula": "SnO2", "space_group": "P4_2/mnm", "share_of_atoms": 0.333, "formation_energy_eV_per_atom": -1.869, "structure_is_from": "the Materials Project"}], "energy_above_that_mixture_meV_per_atom": 31}, "structure": {"cell": {"a": 4.902, "c": 8.804}, "sites": [["Ga", "2c", "1/3", "2/3", 0.25], ["Sn", "2b", 0, 0, 0], ["As", "2d", "2/3", "1/3", 0.25], ["O", "12i", 0.0189, 0.3615, 0.6336]], "relaxed_in": "r²SCAN", "before_relaxation": {"source": "a calculated one from the Alexandria database", "space_group": "P-31c", "cell": {"a": 4.982, "c": 8.922}, "sites": [["Ga", "2c", "1/3", "2/3", 0.25], ["Sn", "2b", 0, 0, 0], ["As", "2d", "2/3", "1/3", 0.25], ["O", "12i", 0.0178, 0.362, 0.6332]]}}, "notes_on_the_results": {"notes": ["Through its 6 O, Ga shares edges with 3 As, and corners with 6 Sn. Through its 6 O, Sn shares corners with 6 Ga and 6 As. Through its 6 O, As shares edges with 3 Ga, and corners with 6 Sn.", "The formation energy is relative to α-Ga, grey Sn, black As (not its usual form) and O₂ molecules.", "No moments survive from a start with parallel spins.", "The band gap is indirect, from M to Γ. The least direct gap lies at Γ."]}, "run_times": {"relaxation_and_ground_state": ["The learned potential PET-MAD, first guess at the structure, which DFT may not use (18 atoms): 11 s on 4 vCPUs (Intel Xeon).", "r²SCAN single point, 3 runs (18 atoms): from 7 s (48 k-points) to 15 s (320 k-points) on 4 vCPUs (AMD EPYC), summing to 34 s.", "r²SCAN relaxation (18 atoms, 75 k-points, 5 steps): 13 s on 4 vCPUs (AMD EPYC).", "r²SCAN single point with band energies (18 atoms, 75 k-points, bands at 68 k-points): 7 s on 16 vCPUs (AMD EPYC).", "r²SCAN single point with band energies (18 atoms, 75 k-points, bands at 21 k-points): 11 s on 4 vCPUs (AMD EPYC).", "r²SCAN+SOC single point with band energies (18 atoms, 48 k-points, bands at 8 k-points): 11 s on 16 vCPUs (AMD EPYC).", "Together these used 9.4 vCPU-minutes."]}}